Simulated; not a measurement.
{"material": "amorphous Al₀.₇Ga₀.₃O₁.₅ on GaN", "family": "amorphous insulators on GaN and silicon carbide", "design": {"channel": "GaN", "host": "Al", "guest": "Ga", "share": 0.3, "nitrogen": 0}, "what": "one cell of amorphous Al₀.₇Ga₀.₃O₁.₅", "formula": "Al35Ga15O75", "method": "Quenched from the melt with the learned potential PET-MAD, which also gave the vibrations, and relaxed with its cell in r²SCAN (our DFT code). The gap with vibrations is from one snapshot, so its difference from the gap at rest is noisy. A gap is at Γ. It passes over one filled level for every 20 anions, and up to as many empty ones that are spread over fewer than ten atoms. Our DFT code is version 0.2.0, and VASP is version 6.6.1, in our patched build r10. PET-MAD gives forces in two ways, as the gradient of its energy and by a quicker direct prediction, which needn't agree with it. This cell was quenched with the gradient, and the glasses in the method's own check against measurements with the direct forces. The optical permittivity is from r²SCAN in VASP.", "check_against_measurements": {"summary": "Barriers for holes were compared with 18 photoemission values from three groups, mostly of simple oxides on GaN. A change of insulator within one group's values was 0.63 eV off, against 1.03 eV for predicting no change, but among the metal oxides alone it was hardly better than predicting no change. Barriers for electrons failed the same check (1.6 eV off, no better than no change), and oxynitrides, the interface's own dipole and the other properties are unchecked.", "properties": {"barrier for holes": {"bar": "missed, with an error in a change of 0.63 eV, where 0.5 was allowed and predicting no change gives 1.03", "least_change_taken_as_resolved": "0.65 eV"}}, "failed": {"barrier for electrons": "an error in a change of 1.63 eV, against a bar of 0.50 and 1.60 for predicting no change"}}, "known_limit": "Against 12 measured cases on GaN and SiC, ten of this method's conduction edges were within about 0.8 eV, as often high as low. MgO's was about 3 eV too low, and that of an oxide of Al and Ti 1.5 eV too high. So a change in the barrier for electrons between insulators was no better than predicting none.", "caveats": ["By our own rule, a cell is partly crystallised if its cations' strongest Bragg peak is over half a perfect crystal's. Glassy ones have 0.15 to 0.4 of it, and some lie between.", "The hybrid's gaps of these glasses can miss those of real films by about 2 eV either way. Silica's is 9.9 eV against a measured 8.9 (Afanas'ev and Stesmans, 2000), and MgO's barriers on GaN are 2.3 eV for holes and 0.1 for electrons, against a measured 1.2 and 2.8 (Supardan and colleagues, 2019)."], "quench_ps": 13.8, "partly_crystallised": false, "density_g_cm3": 3.485, "optical_permittivity_zz": 2.815, "gap_ev": {"r2scan": 3.197, "hse06": 4.328, "dielectric_dependent_pbe0": 6.136, "dielectric_dependent_pbe0_with_vibrations": 5.723}, "cations": {"Al": {"anions_around": 4.371, "median_bond_angstrom": 1.799}, "Ga": {"anions_around": 4.333, "median_bond_angstrom": 1.871}}, "largest_force_left_ev_angstrom": 0.035, "structure_from_learned_potential": {"lattice_angstrom": [[11.516, 0.0, 0.0], [0.0, 11.516, 0.0], [0.0, 0.0, 11.516]], "sites_fractional": [["Al", 0.5098, 0.9048, 0.9598], ["O", 0.7071, 0.2116, 0.5859], ["O", 0.2223, 0.7161, 0.5506], ["O", 0.3903, 0.0059, 0.9261], ["Al", 0.3925, 0.6062, 0.31], ["O", 0.0581, 0.5238, 0.6019], ["O", 0.6446, 0.6132, 0.7472], ["Al", 0.5601, 0.0192, 0.7419], ["O", 0.8294, 0.4491, 0.6056], ["Ga", 0.7514, 0.9166, 0.5734], ["Al", 0.6304, 0.4855, 0.8277], ["O", 0.2127, 0.9586, 0.6327], ["O", 0.6271, 0.3546, 0.7499], ["Al", 0.8354, 0.9533, 0.3195], ["O", 0.0317, 0.8032, 0.6656], ["Ga", 0.9828, 0.1978, 0.0853], ["O", 0.3821, 0.903, 0.458], ["O", 0.7233, 0.9731, 0.2176], ["O", 0.6257, 0.177, 0.1973], ["O", 0.8527, 0.6234, 0.0551], ["O", 0.0041, 0.7732, 0.9162], ["Al", 0.2853, 0.78, 0.0933], ["O", 0.3941, 0.5701, 0.4665], ["Ga", 0.0666, 0.6739, 0.5672], ["O", 0.9261, 0.9439, 0.7986], ["Al", 0.7255, 0.9214, 0.0755], ["O", 0.6129, 0.017, 0.0193], ["O", 0.1361, 0.9532, 0.8723], ["Ga", 0.906, 0.7868, 0.7651], ["O", 0.1357, 0.4402, 0.1235], ["Al", 0.2435, 0.9965, 0.9703], ["Al", 0.8857, 0.5727, 0.9205], ["O", 0.49, 0.4599, 0.3125], ["Al", 0.369, 0.2082, 0.6345], ["Al", 0.4939, 0.9904, 0.5135], ["O", 0.8554, 0.0395, 0.5696], ["Ga", 0.1301, 0.6761, 0.9021], ["Al", 0.8165, 0.7069, 0.3858], ["O", 0.4959, 0.4884, 0.9032], ["O", 0.6267, 0.4374, 0.1136], ["Al", 0.0053, 0.217, 0.8356], ["Al", 0.0943, 0.1797, 0.5754], ["Al", 0.279, 0.418, 0.192], ["O", 0.5555, 0.8787, 0.8176], ["O", 0.768, 0.4675, 0.9099], ["Al", 0.2453, 0.8669, 0.5225], ["O", 0.9758, 0.0926, 0.9643], ["Al", 0.5909, 0.0366, 0.2656], ["O", 0.8547, 0.2885, 0.1439], ["Al", 0.8306, 0.1935, 0.4964], ["O", 0.4595, 0.3088, 0.555], ["O", 0.8813, 0.6292, 0.7784], ["O", 0.2624, 0.667, 0.8188], ["O", 0.1761, 0.876, 0.381], ["Ga", 0.3452, 0.5341, 0.8486], ["O", 0.4708, 0.2551, 0.019], ["Al", 0.3935, 0.1694, 0.9076], ["O", 0.5348, 0.1441, 0.8364], ["Al", 0.6112, 0.3216, 0.6007], ["O", 0.0265, 0.2999, 0.9675], ["O", 0.0672, 0.3387, 0.7477], ["O", 0.0365, 0.5403, 0.9219], ["Al", 0.5164, 0.7852, 0.157], ["O", 0.7586, 0.7983, 0.6861], ["Al", 0.9895, 0.9366, 0.9435], ["O", 0.2554, 0.1466, 0.0122], ["Al", 0.1093, 0.0441, 0.3195], ["Al", 0.0952, 0.951, 0.7228], ["O", 0.568, 0.0611, 0.4081], ["O", 0.8593, 0.2219, 0.7884], ["O", 0.3355, 0.7551, 0.241], ["O", 0.0435, 0.7153, 0.191], ["O", 0.5311, 0.6581, 0.2395], ["O", 0.4884, 0.9257, 0.2258], ["O", 0.2506, 0.5443, 0.2813], ["O", 0.8386, 0.7782, 0.2516], ["O", 0.6166, 0.4487, 0.5157], ["O", 0.2256, 0.2595, 0.6018], ["O", 0.8732, 0.8875, 0.0448], ["O", 0.2061, 0.9046, 0.0829], ["O", 0.0843, 0.153, 0.1968], ["Ga", 0.7598, 0.3748, 0.0417], ["Al", 0.9029, 0.7466, 0.1185], ["O", 0.9769, 0.7058, 0.4312], ["Ga", 0.6915, 0.2136, 0.8086], ["Ga", 0.0448, 0.8036, 0.3261], ["Ga", 0.8637, 0.0739, 0.7236], ["O", 0.1028, 0.0998, 0.4537], ["O", 0.5925, 0.9148, 0.6065], ["O", 0.8276, 0.1118, 0.3579], ["Ga", 0.7795, 0.5973, 0.6591], ["Ga", 0.3426, 0.6257, 0.6121], ["O", 0.7099, 0.0537, 0.7645], ["O", 0.3017, 0.2799, 0.2292], ["O", 0.785, 0.3269, 0.3964], ["O", 0.2604, 0.0448, 0.2635], ["O", 0.9868, 0.9496, 0.2897], ["O", 0.7807, 0.859, 0.4313], ["O", 0.6304, 0.807, 0.0572], ["O", 0.4217, 0.7977, 0.0323], ["O", 0.3787, 0.4827, 0.1016], ["Al", 0.6132, 0.5266, 0.243], ["Al", 0.5969, 0.1674, 0.0427], ["O", 0.744, 0.5521, 0.3168], ["O", 0.7038, 0.2444, 0.9694], ["Ga", 0.3379, 0.9111, 0.3014], ["O", 0.3322, 0.2403, 0.7834], ["Al", 0.2397, 0.163, 0.1661], ["O", 0.4508, 0.078, 0.6327], ["Al", 0.1146, 0.4216, 0.9727], ["Al", 0.5882, 0.7684, 0.7109], ["Al", 0.9756, 0.4004, 0.6291], ["Al", 0.2273, 0.3563, 0.7367], ["O", 0.2403, 0.4165, 0.8893], ["O", 0.9643, 0.2653, 0.5507], ["O", 0.2108, 0.6593, 0.0438], ["O", 0.7665, 0.6301, 0.5073], ["O", 0.3242, 0.4808, 0.6922], ["Al", 0.4733, 0.4385, 0.463], ["O", 0.0487, 0.109, 0.7153], ["Ga", 0.141, 0.5935, 0.1724], ["O", 0.4572, 0.718, 0.66], ["Al", 0.4878, 0.4083, 0.0391], ["Al", 0.7571, 0.473, 0.4553], ["Ga", 0.7648, 0.2315, 0.2701]]}, "structure_after_r2scan": {"lattice_angstrom": [[11.452, -0.009, -0.182], [-0.009, 11.174, 0.118], [-0.182, 0.118, 11.883]], "sites_fractional": [["Al", 0.5081, 0.9036, 0.9555], ["O", 0.7042, 0.2097, 0.5728], ["O", 0.2168, 0.7191, 0.5526], ["O", 0.3861, 0.0046, 0.9215], ["Al", 0.391, 0.6086, 0.3099], ["O", 0.0549, 0.5229, 0.6074], ["O", 0.6405, 0.6123, 0.7399], ["Al", 0.5569, 0.0209, 0.7404], ["O", 0.8253, 0.4435, 0.611], ["Ga", 0.7477, 0.9122, 0.5638], ["Al", 0.6311, 0.4856, 0.826], ["O", 0.212, 0.9678, 0.626], ["O", 0.6307, 0.3531, 0.7489], ["Al", 0.8361, 0.9503, 0.3166], ["O", 0.0294, 0.8085, 0.6697], ["Ga", 0.9851, 0.1984, 0.082], ["O", 0.3822, 0.9058, 0.4602], ["O", 0.7242, 0.9743, 0.214], ["O", 0.6295, 0.1824, 0.1999], ["O", 0.8645, 0.6074, 0.0607], ["O", 0.9975, 0.7668, 0.9165], ["Al", 0.2828, 0.7852, 0.0995], ["O", 0.3936, 0.573, 0.4628], ["Ga", 0.0608, 0.6772, 0.5713], ["O", 0.9056, 0.9429, 0.8104], ["Al", 0.7274, 0.9205, 0.0769], ["O", 0.6133, 0.0185, 0.0179], ["O", 0.1343, 0.9454, 0.8661], ["Ga", 0.9029, 0.7887, 0.7634], ["O", 0.1461, 0.4306, 0.1173], ["Al", 0.2392, 0.9977, 0.9637], ["Al", 0.8922, 0.5785, 0.9213], ["O", 0.4877, 0.4572, 0.3145], ["Al", 0.3645, 0.2117, 0.6376], ["Al", 0.4949, 0.9964, 0.5144], ["O", 0.8545, 0.0353, 0.5702], ["Ga", 0.1331, 0.6803, 0.9082], ["Al", 0.8124, 0.7032, 0.3849], ["O", 0.4986, 0.4911, 0.9], ["O", 0.6293, 0.4423, 0.1168], ["Al", 0.0039, 0.2128, 0.8398], ["Al", 0.0932, 0.1726, 0.5728], ["Al", 0.2928, 0.4131, 0.1863], ["O", 0.5535, 0.8757, 0.8173], ["O", 0.766, 0.4749, 0.9115], ["Al", 0.2442, 0.873, 0.5207], ["O", 0.9836, 0.0894, 0.9646], ["Al", 0.5964, 0.0395, 0.2707], ["O", 0.86, 0.2913, 0.1451], ["Al", 0.8288, 0.1914, 0.4939], ["O", 0.4565, 0.313, 0.5602], ["O", 0.8792, 0.6267, 0.7789], ["O", 0.2652, 0.6798, 0.8315], ["O", 0.1738, 0.88, 0.384], ["Ga", 0.3457, 0.5404, 0.8441], ["O", 0.4752, 0.2568, 0.014], ["Al", 0.3963, 0.1706, 0.9048], ["O", 0.5325, 0.1447, 0.8337], ["Al", 0.6133, 0.3211, 0.6039], ["O", 0.0223, 0.3021, 0.9652], ["O", 0.0658, 0.3352, 0.7525], ["O", 0.0417, 0.5398, 0.9206], ["Al", 0.523, 0.7892, 0.1567], ["O", 0.7576, 0.7932, 0.677], ["Al", 0.9854, 0.9302, 0.9427], ["O", 0.2548, 0.1493, 0.0076], ["Al", 0.1128, 0.0442, 0.319], ["Al", 0.1028, 0.9492, 0.7197], ["O", 0.5695, 0.0599, 0.4079], ["O", 0.8576, 0.221, 0.7911], ["O", 0.3269, 0.7563, 0.2457], ["O", 0.0426, 0.7063, 0.2006], ["O", 0.5287, 0.6613, 0.2427], ["O", 0.4931, 0.9264, 0.23], ["O", 0.2557, 0.5343, 0.2764], ["O", 0.8374, 0.7744, 0.2532], ["O", 0.6172, 0.4483, 0.5135], ["O", 0.2196, 0.2617, 0.6047], ["O", 0.8746, 0.8816, 0.0503], ["O", 0.1987, 0.9097, 0.0766], ["O", 0.0883, 0.153, 0.1927], ["Ga", 0.7651, 0.3882, 0.046], ["Al", 0.9015, 0.7375, 0.1277], ["O", 0.974, 0.7077, 0.435], ["Ga", 0.6914, 0.2117, 0.8217], ["Ga", 0.0459, 0.7991, 0.3287], ["Ga", 0.859, 0.0738, 0.7192], ["O", 0.1038, 0.1086, 0.4457], ["O", 0.5911, 0.9141, 0.6071], ["O", 0.8261, 0.1094, 0.3594], ["Ga", 0.7771, 0.5977, 0.6583], ["Ga", 0.3421, 0.6239, 0.6028], ["O", 0.7049, 0.0589, 0.758], ["O", 0.3192, 0.2694, 0.2169], ["O", 0.7928, 0.3303, 0.3952], ["O", 0.2617, 0.0407, 0.2615], ["O", 0.9863, 0.9497, 0.2882], ["O", 0.7724, 0.8583, 0.4245], ["O", 0.6334, 0.8011, 0.0581], ["O", 0.42, 0.8038, 0.0412], ["O", 0.3862, 0.4882, 0.0988], ["Al", 0.6098, 0.5252, 0.2458], ["Al", 0.6019, 0.1713, 0.0506], ["O", 0.7399, 0.5557, 0.3228], ["O", 0.7076, 0.2492, 0.976], ["Ga", 0.3457, 0.9107, 0.3062], ["O", 0.3293, 0.2385, 0.7818], ["Al", 0.242, 0.1565, 0.1581], ["O", 0.4489, 0.0796, 0.6307], ["Al", 0.1223, 0.4183, 0.9704], ["Al", 0.585, 0.7695, 0.7073], ["Al", 0.9722, 0.3957, 0.6349], ["Al", 0.2228, 0.357, 0.7383], ["O", 0.2443, 0.4163, 0.8869], ["O", 0.9623, 0.2616, 0.5544], ["O", 0.2064, 0.6625, 0.0511], ["O", 0.7714, 0.6291, 0.5087], ["O", 0.3174, 0.4864, 0.6942], ["Al", 0.4735, 0.4372, 0.4609], ["O", 0.0437, 0.1026, 0.7127], ["Ga", 0.1409, 0.5848, 0.1718], ["O", 0.4501, 0.7215, 0.6588], ["Al", 0.4918, 0.4143, 0.035], ["Al", 0.7583, 0.4719, 0.4596], ["Ga", 0.7742, 0.2376, 0.2701]]}, "run_times": ["r²SCAN and HSE06 on the channel's crystal in our DFT code (4 atoms): 11 s on 16 vCPUs (Intel Xeon).", "melt and quench of the insulator on the channel with PET-MAD, 10 runs (302 atoms): 811 to 1,834 s each on 16 vCPUs (AMD EPYC, Intel Xeon).", "r²SCAN relaxation of the stack in our DFT code, 10 runs (392 atoms): 321 to 661 s each on 16 vCPUs (AMD EPYC, Intel Xeon).", "melt, quench and vibrations of the glass with PET-MAD, on its energy's gradient, 6 runs (125 atoms): 5,572 to 5,765 s each on 4 vCPUs (AMD EPYC).", "r²SCAN relaxation of the glass in our DFT code, 6 runs (125 atoms): 160 to 303 s each on 16 vCPUs (AMD EPYC, Intel Xeon).", "levels of the glass in our DFT code, once with HSE06 and twice with dielectric-dependent PBE0, 6 runs (125 atoms): 225 to 389 s each on 16 vCPUs (AMD EPYC, Intel Xeon)."]}